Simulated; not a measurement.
{"formula": "CaGe2O5", "space_group": "Pbam", "property": "surface energy and band edges", "of": {"face": "(0 1 0)", "termination": "half a plane of Ge2O2, with O at 0.46 Å beneath it as cut"}, "method": {"name": "r²SCAN on a slab, with HSE06 for the band edges that are marked so", "program": "dft", "known_error": "In our tests on ten faces, ionisation energies were on average 0.4 eV off in HSE06 and 0.8 in r²SCAN, and up to 1.1 and 1.7 too low (MgO), and seven faces' affinities 0.3 and 0.4 eV off on average, and up to 0.9 and 1.2; the surface energy is untested."}, "notes": ["The band edges are the crystal's own, and leave out the face's states in the gap.", "The cut leaves half of one plane on each side, and a face that ends in a whole plane can have very different values.", "The cut breaks 19.1 Ge–O (1.87 to 1.94 Å) and 9.6 Ca–O (2.38 Å) bonds per nm², for the two new faces together.", "The slab is bare and stoichiometric. A learned potential (PET-OMat) chose its cut and starting positions, from which r²SCAN relaxed it, with its middle held. A reconstruction may have been missed.", "The remaining notes are on the crystal's structure and ground state.", "The measured crystal that matches it was made under high pressure, and may be only metastable at normal pressure.", "The gap in r²SCAN is typically 20 to 30% too narrow, by our tests."], "caution": "Some of these results are doubtful; see the notes after them.", "values": {"surface_energy_J_per_m2": 1.4, "ionisation_energy_eV": 8.37, "electron_affinity_eV": 4.59, "ionisation_energy_hse06_eV": 9.19, "electron_affinity_hse06_eV": 4.31, "gap_at_face_eV": 2.88, "filled_surface_states_above_valence_top_eV": 0.9, "tensile_surface_stress_averaged_over_directions_N_per_m": 0.1, "outer_atoms_move_out_from_slab_middle_A": {"Ge": -0.39, "O": -0.51}}, "structure": {"cell": {"a": 7.314, "b": 8.294, "c": 5.722}, "sites": [["Ca", "4g", 0.1352, 0.3337, 0], ["Ge", "4e", 0, 0, 0.2466], ["Ge", "4h", 0.1086, 0.6458, 0.5], ["O", "4f", 0, 0.5, 0.2918], ["O", "4g", 0.1573, 0.0552, 0], ["O", "4h", 0.1567, 0.0719, 0.5], ["O", "8i", 0.1057, 0.7926, 0.2602]], "relaxed_in": "r²SCAN", "starting_structure": "a measured one from the Crystallography Open Database", "slab": {"atoms": 96, "thickness_A": 24.9, "surface_cell": {"a": 5.72, "b": 7.31, "gamma": 90.0}}}, "ground_state": {"method": "r²SCAN", "program": "dft", "energy_above_hull_meV_per_atom": 0, "magnetic_order": "none"}, "notes_on_the_results": {"notes": ["Relaxing forms new Ge–O bonds of 1.86 Å in place of severed ones.", "It moves O atoms by up to 2.8 Å, so the values are of a face that has rearranged, and may no longer end as it was cut."]}, "run_times": {"this_property": ["The learned potential PET-OMat, first guess at the structure, which DFT may not use (32 atoms): 13 s on 4 vCPUs (AMD EPYC).", "The learned potential PET-OMat, screening and relaxations of candidate slabs, 3 runs (at most 128 atoms): from 3.3 min (1 face) to 11 min (13 faces) on 16 vCPUs, summing to 18 min.", "r²SCAN relaxation in a fixed cell, 9 runs (cell with vacuum): from 26 s (64 atoms, 6 k-points, 6 steps) to 2.8 min (192 atoms, 4 k-points, 6 steps) on 16 vCPUs (AMD EPYC), summing to 12 min.", "r²SCAN single point, 12 runs (cell with vacuum): from 16 s (64 atoms, 6 k-points) to 2.2 min (192 atoms, 6 k-points) on 16 vCPUs (AMD EPYC), summing to 10 min.", "r²SCAN single point, 4 runs: from 17 s (32 atoms, 48 k-points) to 52 s (64 atoms, 6 k-points, cell with vacuum) on 4 vCPUs (AMD EPYC), summing to 1.8 min.", "r²SCAN single point with band energies, 4 runs (cell with vacuum): from 1.9 min (96 atoms, 12 k-points, bands at 29 k-points) to 5.6 min (192 atoms, 6 k-points, bands at 14 k-points) on 16 vCPUs (AMD EPYC), summing to 15 min.", "r²SCAN single point with band energies, 2 runs (32 atoms, bands at 1 k-point): 13 s (16 k-points) and 14 s (24 k-points) on 4 vCPUs (AMD EPYC).", "HSE06 single point with band energies (32 atoms, 16 k-points, bands at 1 k-point): 21 s on 16 vCPUs (AMD EPYC).", "HSE06 single point, 2 runs (128 atoms, 2 k-points, cell with vacuum): 40 to 58 min each on 32 vCPUs (Intel Xeon).", "HSE06 single point, 2 runs (64 atoms, 6 k-points, cell with vacuum): 11 to 12 min each on 16 vCPUs (AMD EPYC).", "Together these used 73 vCPU-hours.", "These runs were for 5 cuts of its faces together."]}}